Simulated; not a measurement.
{"formula": "IrSnAs", "space_group": "P2_1/c", "property": "orbital make-up of the electronic states", "method": {"name": "r²SCAN, with Löwdin's projections of the states", "program": "our DFT code", "known_error": "In our tests on 61 crystals, our DFT code and VASP agreed within 0.05 eV on a centre and 1 point on a share nine times in ten, but another choice of orbitals often changes a share by 10 to 60% of itself, and typically moves a centre by 0.1 eV, or by 0.3 for an early metal's d and 0.7 for a metal's p."}, "notes": ["Our DFT code projects the states on free atoms' orbitals, made orthogonal by Löwdin's method, and our own script averages over energy, so counts and shares are approximate.", "A shell's centre is the mean energy of the middle 80% of its filled states, over all its element's atoms, and its marks are the means around their 10% and 90% points. Its count includes its share of the bonds, so a formally empty shell has one too.", "Energies are from the Fermi level, and states are counted down to −12 eV, or −17 for Sn 5s, Sn 5p, As 4s and As 4p. A shell may have gaps between its marks, so its centre is a mean and needn't be a level. Weight in a distant band can pull a mark far out, and the centre too.", "Densities of states are of both spins, and are converged to about 5%, except beside narrow peaks and in dips. Those at the Fermi level are averaged over about 0.1 eV, so beside a steep edge they take in its tail.", "The rest of the states lies in shells that aren't named, such as most elements' outer s, or in no orbital, as between the atoms. Most metals' empty p shells aren't projected on, so their neighbours' counts and shares take in part of that weight.", "These states are calculated without spin–orbit coupling, which would split Ir 5d and Sn 5p."], "structure": {"cell": {"a": 6.424, "b": 6.31, "c": 6.497, "beta": 112.39}, "sites": [["Ir", "4e", 0.2057, 0.0165, 0.1958], ["Sn", "4e", 0.3577, 0.6334, 0.1212], ["As", "4e", 0.1514, 0.1329, 0.8251]], "relaxed_in": "r²SCAN", "starting_structure": "a calculated one from the Alexandria database"}, "values": {"filled_shells": {"Ir 5d": {"electrons_per_atom": 8.1, "centre_eV": -2.89, "lower_mark_eV": -5.5, "upper_mark_eV": -1.1}, "Sn 5s": {"electrons_per_atom": 1.5, "centre_eV": -6.88, "lower_mark_eV": -9.3, "upper_mark_eV": -2.6}, "Sn 5p": {"electrons_per_atom": 2.4, "centre_eV": -3.03, "lower_mark_eV": null, "upper_mark_eV": -0.5}, "As 4s": {"electrons_per_atom": 1.7, "centre_eV": -11.23, "lower_mark_eV": -12.5, "upper_mark_eV": -4.7}, "As 4p": {"electrons_per_atom": 3.4, "centre_eV": -3.68, "lower_mark_eV": -6.6, "upper_mark_eV": -0.7}}, "states_at_the_fermi_level_per_eV_per_atom": 0.38, "mean_states_per_eV_per_atom_in_ranges_from_the_fermi_level": {"−1.5 to 0 eV": 0.71, "−0.3 to 0 eV": 0.54, "0 to 0.3 eV": 0.39, "0 to 1.5 eV": 0.22}, "shares_at_the_fermi_level_percent": {"As 4p": 31, "Sn 5p": 30, "Ir 5d": 29, "Sn 5s": 2, "As 4s": 2, "the rest": 6}, "states_at_the_fermi_level_per_eV_per_atom_of_its_element": {"Ir 5d": 0.33, "Sn 5s": 0.027, "Sn 5p": 0.34, "As 4s": 0.024, "As 4p": 0.36}}, "ground_state": {"method": "r²SCAN", "program": "our DFT code", "energy_above_hull_meV_per_atom": 81, "magnetic_order": "none"}, "notes_on_the_results": {"notes": ["Part of Sn 5p lies far down, among the s bands, which pull its lower mark down to −8.3 eV, so that isn't given as a value.", "Within 1.5 eV of the Fermi level the density of states, per eV and atom and averaged over about 0.1 eV, is highest (0.92) at −1.05 eV. Unaveraged, it is under 0.002, as in a gap or a very light band, from about +1.08 to +1.53 eV."]}, "run_times": {"this_property": ["Our DFT code, r²SCAN single point with density of states (12 atoms, 6×6×6 k-mesh, 11×11×11 k-mesh for the density of states): 49 s on 16 vCPUs (AMD EPYC)."]}}